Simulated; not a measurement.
{"formula": "LiCaGaN2", "space_group": "P2_1/c", "property": "lattice thermal conductivity", "of": {"temperature_K": 600}, "method": {"name": "the phonons' Boltzmann equation with three-phonon, four-phonon and isotope scattering, and wave-like tunnelling between branches, on forces from r²SCAN", "program": "The DFT code, phono3py 4.13 and FourPhonon 1.3, with our own scripts for the force constants", "known_error": "In our test of r²SCAN near 300 K on 44 crystals that are bonded in three dimensions, it lay typically 13% above single crystals' measured values and 50% above polycrystals', and one in ten was off by a factor of 2."}, "notes": ["The crystal is taken as perfectly ordered, and any mixing of its elements on one kind of site, as in a solid solution, would usually lower the conductivity, and greatly if their masses differ widely.", "The conductivity is a mean over directions, for the perfect lattice as it is at 0 K, whether or not that survives to this temperature.", "The force constants were fitted to the forces in 70 randomly displaced supercells, with Born charges found by perturbation theory with r²SCAN.", "The strongest bonds set the cubic forces' share, which says little of a loosely held atom.", "The carriers' medians are weighted by the heat that each mode carries, and that of the free path needn't be the product of the other two. These medians follow whichever modes still carry the heat, so more scattering can raise them.", "Branches are counted from the lowest at each wavevector.", "The phonons' mesh has 343 wavevectors, and a listed mode's share of the heat is that of all its equivalent wavevectors together. The modes nearest Γ also stand for the longer waves that the mesh misses, so their shares, and those of the lowest frequencies, depend on the mesh.", "Tunnelling between branches is in the conductivity, and is left out of the shares of the heat and of the medians.", "Wavevectors q are in the reciprocal axes of the conventional cell.", "The remaining notes are on the crystal's structure and ground state.", "The gap in r²SCAN is typically 20 to 30% too narrow, by our tests."], "values": {"conductivity_W_per_m_K": 3.9, "conductivity_by_axis_W_per_m_K": {"a": 3.7, "b": 3.5, "c": 4.5}, "principal_conductivities_W_per_m_K": [3.5, 3.6, 4.6], "isotopically_pure_conductivity_W_per_m_K": 3.9, "conductivity_in_100_nm_grains_W_per_m_K": 3.0, "conductivity_by_axis_within_one_100_nm_grain_W_per_m_K": {"a": 2.9, "b": 2.7, "c": 3.5}, "frequency_below_which_heat_is_carried_in_100_nm_grains_cm-1": {"50%": 90, "90%": 232}, "percent_of_heat_by_the_lowest_three_branches_in_100_nm_grains": 77, "lattice_thermal_diffusivity_mm2_per_s": 1.2, "isochoric_heat_capacity_MJ_per_m3_K": 3.29, "heat_carriers": {"median_free_path_nm": 24, "median_speed_km_per_s": 4.3, "median_lifetime_ps": 5.0, "percent_of_heat_capacity_that_carries_half_the_heat": 0.47}, "frequency_below_which_heat_is_carried_cm-1": {"50%": 81, "90%": 196}, "percent_of_heat_by_frequency_cm-1": {"0 to 50": 17, "50 to 100": 49, "100 to 150": 20, "150 to 200": 4, "200 to 250": 4, "250 to 300": 3, "over 300": 3}, "percent_of_heat_by_branch": {"1": 23, "2": 34, "3": 25, "4": 2, "5": 1, "6": 1, "7 to 60": 14}, "modes_that_carry_the_most_heat": [{"branch": 2, "at": "q = (0, 1/7, 0)", "equivalent_wavevectors": 2, "frequency_cm-1": 36, "speed_km_per_s": 5.2, "lifetime_ps": 29, "percent_of_heat": 3.9}, {"branch": 3, "at": "q = (1/7, 0, 0)", "equivalent_wavevectors": 2, "frequency_cm-1": 62, "speed_km_per_s": 7.3, "lifetime_ps": 11, "percent_of_heat": 3.6}, {"branch": 3, "at": "q = (0, 0, 1/7)", "equivalent_wavevectors": 2, "frequency_cm-1": 60, "speed_km_per_s": 7.2, "lifetime_ps": 10, "percent_of_heat": 3.3}, {"branch": 3, "at": "q = (0, 1/7, 1/7)", "equivalent_wavevectors": 4, "frequency_cm-1": 78, "speed_km_per_s": 6.9, "lifetime_ps": 6.0, "percent_of_heat": 2.8}, {"branch": 3, "at": "q = (1/7, 1/7, 0)", "equivalent_wavevectors": 4, "frequency_cm-1": 82, "speed_km_per_s": 7.2, "lifetime_ps": 5.0, "percent_of_heat": 2.6}, {"branch": 2, "at": "q = (0, 1/7, 1/7)", "equivalent_wavevectors": 4, "frequency_cm-1": 53, "speed_km_per_s": 4.9, "lifetime_ps": 11, "percent_of_heat": 2.5}, {"branch": 1, "at": "q = (0, 0, 1/7)", "equivalent_wavevectors": 2, "frequency_cm-1": 38, "speed_km_per_s": 4.7, "lifetime_ps": 18, "percent_of_heat": 2.4}, {"branch": 3, "at": "q = (0, 1/7, 0)", "equivalent_wavevectors": 2, "frequency_cm-1": 49, "speed_km_per_s": 6.9, "lifetime_ps": 9.9, "percent_of_heat": 2.3}], "heat_capacity_weighted_anharmonic_linewidth_percent_of_frequency": 4.0, "cubic_forces_at_classical_thermal_displacements_percent_of_harmonic": 23, "four_phonon_percent_of_heat_carrying_phonons_scattering": 9, "tunnelling_percent_of_conductivity": 15}, "structure": {"cell": {"a": 5.77, "b": 6.909, "c": 5.876, "beta": 90.04}, "sites": [["Li", "4e", 0.1317, 0.105, 0.0895], ["Ca", "4e", 0.4778, 0.1269, 0.7573], ["Ga", "4e", 0.1237, 0.6402, 0.0786], ["N", "4e", 0.2209, 0.1111, 0.4299], ["N", "4e", 0.2392, 0.638, 0.402]], "relaxed_in": "r²SCAN", "starting_structure": "a calculated one from the Materials Project"}, "ground_state": {"method": "r²SCAN", "program": "dft", "energy_above_hull_meV_per_atom": 0, "magnetic_order": "none"}, "notes_on_the_results": {"notes": ["The direction of the lowest principal value lies along b.", "The conductivity would be 9% higher without four-phonon scattering, and unchanged in the relaxation-time approximation.", "Our own correction for the longest sound waves, which phono3py's mesh samples poorly, gives 15% of the conductivity.", "The grains' walls are taken to scatter every phonon. The conductivity in grains includes 0.58 W/(m K) of tunnelling, which was calculated again with the walls' scattering added to the modes' widths. The values by axis within one grain include tunnelling.", "Tunnelling isn't calculated again for the mean values without four-phonon scattering and with one isotope of each element, but is held at 0.57 W/(m K).", "By the fitted force constants, the lowest optical mode at Γ is 121 cm⁻¹, with 46% of its kinetic energy on Ga and 46% on Ca; and the lowest mode of the waves that double the cell, at q = (0, 1/2, 0), is 92 cm⁻¹, with 53% of its kinetic energy on Ga, 30% on Ca and 12% on N. A mode can be low because its atoms are heavy, so these shares needn't show which atom is held most loosely.", "A separate calculation of its harmonic spectrum, by frozen waves, found no imaginary mode at its own wavevectors."]}, "run_times": {"this_property": ["Drawing of randomly displaced supercells: 2 s on 4 vCPUs (AMD EPYC).", "r²SCAN single point, 62 runs: from 7 s (80 atoms, 4 k-points) to 21 s (100 atoms, 9 k-points) on 16 vCPUs (AMD EPYC), summing to 13 min.", "r²SCAN single point, 12 runs: from 17 s (80 atoms, 3 k-points) to 20 s (60 atoms, 6 k-points) on 4 vCPUs (AMD EPYC), summing to 3.7 min.", "r²SCAN DFPT permittivity and Born charges with their ground state (20 atoms, 72 k-points, further k-points of its own for the field's response): 23 s on 16 vCPUs (AMD EPYC).", "phono3py and FourPhonon, phonon Boltzmann transport with three-phonon scattering and randomly sampled four-phonon processes, after a fit of force constants to given forces (20 atoms, 343 three-phonon q-points): 5.9 min on 16 vCPUs (Intel Xeon).", "Together these used 5.4 vCPU-hours."]}}